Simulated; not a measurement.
{"formula": "Mn7Ru6", "space_group": "C2", "property": "orbital make-up of the electronic states", "method": {"name": "r²SCAN, with Löwdin's projections of the states", "program": "our DFT code", "known_error": "In our tests on 61 crystals, our DFT code and VASP agreed within 0.05 eV on a centre and 1 point on a share nine times in ten, but another choice of orbitals often changes a share by 10 to 60% of itself, and typically moves a centre by 0.1 eV, or by 0.3 for an early metal's d and 0.7 for a metal's p."}, "notes": ["Our DFT code projects the states on free atoms' orbitals, made orthogonal by Löwdin's method, and our own script averages over energy, so counts and shares are approximate.", "A shell's centre is the mean energy of the middle 80% of its filled states, over all its element's atoms, and its marks are the means around their 10% and 90% points. Its count includes its share of the bonds, so a formally empty shell has one too.", "Energies are from the Fermi level, and states are counted down to −12 eV. A shell may have gaps between its marks, so its centre is a mean and needn't be a level. Weight in a distant band can pull a mark far out, and the centre too.", "Densities of states are of both spins, and are converged to about 5%, except beside narrow peaks and in dips. Those at the Fermi level are averaged over about 0.1 eV, so beside a steep edge they take in its tail.", "The rest of the states lies in shells that aren't named, such as most elements' outer s, or in no orbital, as between the atoms. Most metals' empty p shells aren't projected on, so their neighbours' counts and shares take in part of that weight.", "The remaining notes are on the crystal's structure and ground state.", "r²SCAN can give a metal moments that are too large, or that the real one lacks, and can choose the wrong order.", "r²SCAN's large moments on Mn made several metals' volumes over 5% too large in our tests."], "caution": "The crystal's structure or ground state is in some doubt; see the notes after the results.", "structure": {"cell": {"a": 8.464, "b": 4.758, "c": 9.039, "beta": 108.95}, "sites": [["Mn", "2a", 0, 0, 0], ["Mn", "4c", 0.0961, 0.9691, 0.7729], ["Mn", "4c", 0.1556, 0.7233, 0.2479], ["Mn", "4c", 0.1672, 0.2308, 0.241], ["Ru", "4c", 0.0525, 0.4561, 0.6406], ["Ru", "4c", 0.1489, 0.5063, 0.965], ["Ru", "4c", 0.1567, 0.9877, 0.4978]], "relaxed_in": "r²SCAN", "starting_structure": "a calculated one from the Alexandria database"}, "values": {"filled_shells": {"Mn 3d": {"electrons_per_atom": 5.7, "centre_eV": -3.11, "lower_mark_eV": -4.9, "upper_mark_eV": -1.0}, "Ru 4d": {"electrons_per_atom": 7.3, "centre_eV": -2.75, "lower_mark_eV": -5.0, "upper_mark_eV": -0.7}}, "states_at_the_fermi_level_per_eV_per_atom": 0.62, "mean_states_per_eV_per_atom_in_ranges_from_the_fermi_level": {"−1.5 to 0 eV": 1.0, "−0.3 to 0 eV": 0.81, "0 to 0.3 eV": 0.57, "0 to 1.5 eV": 1.07}, "shares_at_the_fermi_level_percent": {"Ru 4d": 57, "Mn 3d": 33, "the rest": 10}, "states_at_the_fermi_level_per_eV_per_atom_of_its_element": {"Mn 3d": 0.38, "Ru 4d": 0.77}}, "ground_state": {"method": "r²SCAN", "program": "our DFT code", "energy_above_hull_meV_per_atom": 209, "magnetic_order": "antiferromagnetic"}, "notes_on_the_results": {"notes": ["Within 1.5 eV of the Fermi level the density of states, per eV and atom and averaged over about 0.1 eV, is highest (1.36) at +0.80 eV. Within 1.5 eV of the Fermi level it is lowest (0.51) at +0.10 eV.", "The remaining notes are on the crystal's structure and ground state.", "The crystal's relaxation began in space group R-3m with 13 atoms in the primitive cell, and didn't keep that symmetry.", "A non-collinear magnetic order, of which none was calculated, is likely to be lower."]}, "run_times": {"this_property": ["Our DFT code, r²SCAN single point with density of states (26 atoms, 160 k-points, 896-point k-mesh for the density of states, spin-polarised): 5.0 min on 16 vCPUs (AMD EPYC)."]}}